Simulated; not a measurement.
{"what": "Modifying a surface, as before an etch: added HBr, on bare monoclinic ZrO₂(-111)", "coverage": "2 HBr molecules in the cell, which is 1.5 per nm², or 2/3 for each (1×1) cell of the unreconstructed face", "series": "The coverage changes, through 1, 2, 4, 7, 9 and 14 in the cell.", "method": "Plane-wave PAW DFT in our DFT code, with a smooth cutoff centred on 570 eV, a Γ-centred 2×2 mesh, a dipole correction, and Gaussian smearing of 0.02 eV, extrapolated to zero. Slabs and gases were relaxed in r²SCAN+rVV10. RPBE, rev-vdW-DF2 and HSE06 are single points on the r²SCAN+rVV10 structures and lattice, and of those only rev-vdW-DF2 has dispersion. The cell keeps the untreated lattice, so a modified layer can be strained. Energies have no zero-point, thermal or spin–orbit terms, and none is a barrier. Each slab's energy had a search for lower electronic states, spin-polarised ones included (a lighter one in HSE06). Each gas is the lowest of a few shapes, in each functional's own lowest spin, which needn't be the measured ground state.", "starting_surface": "Zr₃₆O₇₂, over 133.1 Å². The slab was cut from the bulk crystal, with 3 trilayers, of which the lowest is held. Its back is bare and relaxed.", "search": "Basin hopping with short anneals, on the learned potentials PET-MAD-XS and PET-MAD-S (1.6), which have no spin, tried 4,837 structures, with the added atoms on the surface, in its bonds and beneath it. The lowest structures on like materials and with other added elements were also tried here, first on a learned potential. The surface's own atoms could move, but none was added or lost. A structure didn't count if a molecule had come off (but for a hydride that hydrogen bonds hold), if two like added atoms had bonded, if one lay among the held atoms, or if it stood over 6 Å above the starting top. DFT calculated 16 of them and relaxed 8, with PET-MAD-S choosing the optimiser's steps. The lowest in this cell needn't be the real surface's form, nor one that it can reach.", "known_errors": "This surface's values haven't been checked against measurements. On elemental metals, r²SCAN+rVV10 overbound 14 measured adatoms by a mean 12% of their bonds (0.41 eV), and RPBE erred by 5%. Against nine measured enthalpies of reactions among main-group gases, the bare electronic energies were off by a mean 2% (0.16 eV) in r²SCAN+rVV10, 8% in RPBE, 5% in rev-vdW-DF2 and 2% in HSE06. Against four of tungsten's fluorides, which also lack spin–orbit coupling, r²SCAN+rVV10 overbound by a mean 7% (0.9 eV). Removal energies haven't been checked against measurements, and aren't etch rates. They can jump by several eV between coverages, with how well the hole heals. Of about 1,600 whose remaining atoms another calculation also reached, a fifth were over 10% lower with the rest in its lowest known form. RPBE's removal energies can be far below the others'. In one test each on Si, TiN and HfO₂, relaxing the slabs in RPBE at its own volume raised them by 1, 5 and 19% (up to 0.65 eV), which closed under a fifth of that difference. A second search, twice as hard and from another seed, ended over 0.05 eV a cell above or below the first in 3 of 78 plain overlayers, and in 33 of 76 rebuilt layers. Those 33 differed by a median 3% of the mean reaction energy (0.04 eV), and four by over 10%. On the same structures and one k-point, VASP differed from our DFT code by a mean 0.7% in both 173 reaction energies (0.01 eV) and 100 removal energies (0.03 eV).", "lowest_structure_in_r²SCAN+rVV10": "The added atoms lie on the surface, and break none of its back bonds. Still whole: 0 of the 2 HBr.", "reaction_energies_eV (negative is downhill)": [{"reaction": "HBr(g) → HBr(surface, split or whole)", "mean_from_the_starting_surface": {"r²SCAN+rVV10": -2.25, "RPBE": -1.22, "rev-vdW-DF2": -1.95, "HSE06": -1.87}, "methods_on_its_sign": "they agree", "mean_from_1_to_2_in_the_cell": {"r²SCAN+rVV10": -2.25, "RPBE": -1.21, "rev-vdW-DF2": -1.94, "HSE06": -1.87}}], "taking_off_an_atom": {"about": "The energy to take one atom of the surface into the gas, alone or with ligands from within 5 Å. PET-MAD-S ranked up to 12 unlike atoms that have enough within that reach, mostly with only their own and the nearest others, and DFT relaxed what the easiest of those left behind. That had no further search, so each value is an upper bound on its reaction's energy in this cell. A lone atom was taken from a modified site. Bonds and moves are net changes, since a like atom can drop into the hole. Only these products were tried.", "from_this_surface": [{"leaves_as": "H₂O(g)", "its_unpaired_electrons_in_r²SCAN+rVV10": 0, "energy_eV": {"r²SCAN+rVV10": 2.79, "RPBE": 1.74, "rev-vdW-DF2": 2.49, "HSE06": 2.4}, "methods_on_the_sign": "they agree", "bonds_cut": {"Zr–O": 3, "O–H": 2}, "net_bonds_gained_by_the_rest": {"Zr–Br": 1}, "its_ligands": "It had none of its 2 ligands, and took 2 from other atoms.", "atoms_tried": 3, "largest_move_of_the_rest_Å": 2.58, "with_the_rest_in_its_lowest_known_form": {"about": "Another calculation reached a lower structure of the remaining atoms, as the surface with O replaced by 2 Br (1 in the cell). Getting there from this one may take several hops, which weren't calculated.", "energy_eV": {"r²SCAN+rVV10": 1.96, "RPBE": 1.07, "rev-vdW-DF2": 1.72, "HSE06": 1.61}}}]}, "the_modified_layer": {"about": "All in r²SCAN+rVV10, as means over each group. For the surface's own atoms, two numbers are the values before and after the modification. Bonds are judged by distance. A back bond joins two of the starting surface's atoms, other than H and terminal groups, and counts as broken once it's 25% longer or another atom has gone into it. ICOHP (more negative for a stronger covalent bond, and not a bond energy) and the bond order ICOBI come from our DFT code's own, still provisional projection, and compare only between bonds of the same elements. Bader's charges are left out where their basins are in doubt. Löwdin's depend on the projection, and show only trends.", "added_atoms": [{"atoms": "2 Br, bonded to 1 Zr", "height_over_those_Å": 2.45, "Bader_charge_e": -0.7, "Löwdin_charge_e": -0.42, "Br–Zr": {"length_Å": 2.764, "ICOHP_eV": -2.88, "ICOBI": 0.52}}, {"atoms": "2 H, bonded to 1 O", "height_over_those_Å": 0.73, "Bader_charge_e": 0.6, "Löwdin_charge_e": 0.41, "H–O": {"length_Å": 0.966, "ICOHP_eV": -9.22, "ICOBI": 0.78}}], "lowest_and_highest_added_atom_over_the_starting_top_Å": [0.82, 1.12], "mean_distance_to_the_nearest_like_added_atom_Å": {"H": 6.81, "Br": 6.78}, "the_surface's_atoms": [{"atoms": "2 O, bonded to 1 H of the added atoms", "rise_Å": 0.09, "Bader_charge_e": [-1.21, -1.29], "change_of_Löwdin_charge_e": -0.08, "back_bonds_an_atom": {"before": 2.0, "kept": 2.0}, "kept_back_bonds": {"to": "Zr", "length_Å": [1.979, 2.172], "ICOHP_eV": [-6.47, -3.95], "ICOBI": [0.952, 0.508]}}, {"atoms": "2 Zr, bonded to 1 Br of the added atoms", "rise_Å": 0.11, "Bader_charge_e": [2.65, 2.63], "change_of_Löwdin_charge_e": -0.07, "back_bonds_an_atom": {"before": 6.0, "kept": 6.0}, "kept_back_bonds": {"to": "O", "length_Å": [2.115, 2.163], "ICOHP_eV": [-4.45, -3.98], "ICOBI": [0.597, 0.528]}}], "broken_back_bonds_in_the_cell": 0}, "levels_eV": {"about": "The edges are the highest filled and lowest empty levels on the mesh, from the vacuum over the top face. The whole slab's are often states of its untreated back. They are a thin slab's, which may be surface states, and aren't the bulk's ionisation energy or electron affinity.", "edges": {"r²SCAN+rVV10": {"before": {"whole_slab": [-6.85, -2.73]}, "after": {"whole_slab": [-6.99, -3.06]}}, "HSE06": {"before": {"whole_slab": [-7.54, -2.34]}, "after": {"whole_slab": [-7.53, -2.67]}}}, "rise_of_the_vacuum_level_over_the_held_atoms'_potential": {"r²SCAN+rVV10": 0.31, "RPBE": 0.34, "rev-vdW-DF2": 0.27, "HSE06": 0.31}}, "other_structures": {"others_that_r²SCAN+rVV10_relaxed_to_within_0.01_to_0.2_eV_a_cell": 2, "some_with_other_sites_or_bonds (which needn't be the next lowest)": [{"r²SCAN+rVV10_energy_above_this_one_eV_a_cell": 0.54, "added_atoms": "2 H bonded to 1 O; 1 Br bonded to 1 Zr; 1 Br bonded to 2 Zr. Broken bonds of the surface's own: 1."}]}, "structure": {"about": "Relaxed in r²SCAN+rVV10, in Cartesian Å, and without its 63 deepest atoms.", "cell": [[11.97, 0.0, 0.0], [-4.981, 11.115, 0.0], [0.0, 0.0, 28.0]], "added": ["Br -3.21 10.71 11.93", "Br 8.09 3.34 11.93", "H 0.36 1.97 11.64", "H 6.64 5.73 11.62"], "others": ["O 0.41 2.61 10.91", "O 6.69 6.34 10.88", "O 1.04 10.11 10.82", "O 3.99 9.15 10.32", "O 3.36 1.81 10.27", "O 3.96 5.42 10.26", "O -2.27 5.49 10.25", "O 9.78 1.61 10.10", "O -1.55 9.00 10.06", "O 0.19 5.20 9.97", "Zr -0.52 10.99 9.96", "O 5.80 1.61 9.91", "O 6.46 8.95 9.91", "Zr -1.24 3.58 9.90", "Zr 5.07 7.33 9.82", "Zr -1.07 7.04 9.61", "O 0.96 7.58 9.60", "Zr 5.22 10.73 9.58", "Zr 4.55 3.35 9.58", "Zr 7.71 2.10 9.49", "Zr -3.58 9.50 9.48", "Zr 2.10 9.31 9.38", "Zr 2.06 5.76 9.37", "O 0.20 0.22 9.28", "O 6.51 3.96 9.28", "Zr 1.55 1.77 9.26", "Zr 7.87 5.50 9.26", "O 8.12 0.10 8.89", "O -3.20 7.48 8.87", "O 2.49 3.77 8.84", "O 8.97 3.66 8.66", "O -2.35 11.07 8.65", "O 3.32 7.35 8.63", "O -0.18 2.91 8.35", "O 0.44 10.29 8.32", "O 6.13 6.61 8.32", "O -1.08 6.65 7.64", "O 5.17 10.29 7.63", "O 4.52 2.90 7.62", "O 7.31 1.99 7.29", "O 1.66 5.70 7.29", "O -3.99 9.40 7.29", "O 8.12 5.59 7.09", "O 1.79 1.89 7.08", "O 2.44 9.32 7.08"]}, "beyond_DFT": {"method": "The RPA is exact exchange and the random-phase approximation's correlation on PBEsol's orbitals, in our DFT code, as single points without spin on the r²SCAN+rVV10 structures, and rSE adds renormalised single excitations. The slabs have one shifted k-point, or 2×2 where that needed a large correction, and 10 Å or more of vacuum, and the response a cutoff of 200 eV, with our DFT code's own corrections for the mesh and that cutoff. A 2×2 mesh moved three such energies by at most 2%, and six with large corrections by 1 to 22% (about 0.02 eV at most). 400 eV moved three on Si(100) by about 1%. These values haven't been checked against measurements.", "k_mesh": "1×1", "reaction": "HBr(g) → HBr(surface, split or whole)", "mean_from_the_starting_surface_eV": {"RPA": -2.01, "RPA+rSE": -2.11}, "doubts": ["rSE may overbind on a metal with an empty d shell: against 13 measured adsorptions on TiO₂ it did so by a mean 29% (0.23 eV), where the plain RPA erred by 8%."]}, "run_times": ["r²SCAN+rVV10 relaxation of the starting surface in our DFT code, with other functionals' single points (108 atoms): 527 s on 16 vCPUs (AMD EPYC).", "r²SCAN+rVV10 relaxations of a gas in our DFT code, with other functionals' single points, 2 runs (2 to 3 atoms): 320 to 800 s each on 8 vCPUs (AMD EPYC).", "relaxations with the treatment undone, on the learned potential PET-MAD-S (1.6): 24 s on 16 vCPUs (Intel Xeon 6975P-C).", "HSE06 single points in our DFT code, from r²SCAN+rVV10's states, 2 runs (108 to 112 atoms): 49 to 74 s each on one H200.", "basin hopping on the learned potentials PET-MAD-XS and PET-MAD-S (1.6), 2 runs (112 atoms): 925 to 960 s each on 16 vCPUs (AMD EPYC).", "r²SCAN+rVV10 relaxations of a coverage's candidates in our DFT code, with other functionals' single points (112 atoms): 6,685 s on 16 vCPUs (Intel Xeon).", "relaxations with a learned potential, and not DFT, 2 runs (112 atoms): 2 s each on one shared H100.", "r²SCAN+rVV10 relaxations of the surfaces that products leave behind, in our DFT code, with other functionals' single points (109 atoms): 719 s on 16 vCPUs (AMD EPYC).", "the RPA on PBEsol's orbitals, in our DFT code, 3 runs (2 to 112 atoms): 13 to 53 s each on one H200."]}